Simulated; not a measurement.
{"formula": "KHgTlSe", "space_group": "F-43m", "property": "band gap", "method": {"name": "HSE06, without phonons or spin–orbit coupling, but for the values that name the coupling", "program": "dft", "known_error": "In our tests on 56 compounds of Tl, Pb or Bi, HSE06 without spin–orbit coupling missed the measured gap by 0.5 eV on average, and was usually too wide."}, "notes": ["The change that spin–orbit coupling makes to the gap is from HSE06 made self-consistent with it.", "In our tests on 16 gaps under 4 eV, HSE06 with the coupling was 0.2 eV narrower than measured on average, and it can be 1 eV narrower in an ionic crystal."], "values": {"band_gap_eV": 1.71, "gap_type": "direct", "valence_top_at": "W", "conduction_bottom_at": "W", "least_direct_gap_eV": 1.71, "band_gap_with_spin_orbit_eV": 1.22, "least_direct_gap_with_spin_orbit_eV": 1.22}, "structure": {"cell": {"a": 7.734}, "sites": [["K", "4a", 0, 0, 0], ["Hg", "4c", 0.25, 0.25, 0.25], ["Tl", "4b", 0.5, 0.5, 0.5], ["Se", "4d", 0.75, 0.75, 0.75]], "relaxed_in": "r²SCAN+rVV10", "starting_structure": "a calculated one from the Alexandria database"}, "ground_state": {"method": "r²SCAN+rVV10", "program": "dft", "energy_above_hull_meV_per_atom": 60, "band_gap_eV": 1.49, "band_gap_with_spin_orbit_eV": 1.03, "magnetic_order": "none"}, "run_times": {"this_property": ["HSE06 single point with band energies, 2 runs (4 atoms): 9 s (3×3×3 k-mesh, bands at 1 k-point) and 18 s (5×5×5 k-mesh, bands at 4 k-points) on 16 vCPUs (Intel Xeon).", "HSE06+SOC single point with band energies (4 atoms, 3×3×3 k-mesh, bands at 1 k-point): 38 s on 16 vCPUs (Intel Xeon).", "Together these used 17 vCPU-minutes."]}}